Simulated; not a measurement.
{"material": "amorphous Mg₀.₅Si₀.₅O₀.₉₁N₀.₃₉ on 4H-SiC", "family": "amorphous insulators on GaN and silicon carbide", "design": {"channel": "4H-SiC", "host": "Si", "guest": "Mg", "share": 0.5, "nitrogen": 0.3}, "what": "one periodic stack of amorphous Mg₀.₅Si₀.₅O₀.₉₁N₀.₃₉ and 4H-SiC(0001), with two interfaces", "formula": "Mg26C120H24N24O54Si146", "method": "Quenched from the melt with the learned potential PET-MAD, and partly relaxed in r²SCAN with the channel's inner planes held. The barriers use this stack's line-up, HSE06 edges for the channel, and dielectric-dependent PBE0 edges for the vibrating glass. The channel is two mirrored halves, whose backs are capped with hydrogen and face each other across a gap.", "check_against_measurements": {"summary": "Barriers for holes were compared with 18 photoemission values from three groups, mostly of simple oxides on GaN. A change of insulator within one group's values was 0.63 eV off, against 1.03 eV for predicting no change, but among the metal oxides alone it was hardly better than predicting no change. Barriers for electrons failed the same check (1.6 eV off, no better than no change), and oxynitrides, the interface's own dipole and the other properties are unchecked.", "properties": {"barrier for holes": {"bar": "missed, with an error in a change of 0.63 eV, where 0.5 was allowed and predicting no change gives 1.03", "least_change_taken_as_resolved": "0.65 eV"}}, "failed": {"barrier for electrons": "an error in a change of 1.63 eV, against a bar of 0.50 and 1.60 for predicting no change"}}, "known_limit": "Against 12 measured cases on GaN and SiC, ten of this method's conduction edges were within about 0.8 eV, as often high as low. MgO's was about 3 eV too low, and that of an oxide of Al and Ti 1.5 eV too high. So a change in the barrier for electrons between insulators was no better than predicting none.", "caveats": ["By our own rule, a cell is partly crystallised if its cations' strongest Bragg peak is over half a perfect crystal's. Glassy ones have 0.15 to 0.4 of it, and some lie between.", "The hybrid's gaps of these glasses can miss those of real films by about 2 eV either way. Silica's is 9.9 eV against a measured 8.9 (Afanas'ev and Stesmans, 2000), and MgO's barriers on GaN are 2.3 eV for holes and 0.1 for electrons, against a measured 1.2 and 2.8 (Supardan and colleagues, 2019)."], "why_null": "On GaN, this method put the conduction edge about 3 eV too low for MgO, and 1.5 eV too high for an oxide of Al and Ti, so it gives no barrier for electrons for insulators like those.", "against_photoemission": "This very pair wasn't compared. In the check's SiO₂ on 4H-SiC, the insulator's conduction edge over the channel's valence edge is 0.13 eV above one group's measured value, and the barrier for holes is 0.88 eV above one group's measured value. Nitrogen moves the valence edge, and this design may miss by another amount.", "quench_ps": 13.8, "partly_crystallised": false, "strongest_bragg_peak_of_the_cations": 0.279, "barriers_ev": {"electrons": null, "holes": 1.653}, "r2scan_gap_at_one_k_point_ev": 1.847, "largest_force_left_ev_angstrom": 0.078, "structure_from_learned_potential": {"lattice_angstrom": [[9.228, 5.328, 0.0], [-9.228, 5.328, 0.0], [0.0, 0.0, 45.517]], "sites_fractional": [["Si", 0.9977, 0.5044, 0.5988], ["Si", 0.1613, 0.8315, 0.602], ["Si", 0.0002, 0.0022, 0.6022], ["Si", 0.168, 0.3412, 0.6019], ["Si", 0.3325, 0.6679, 0.601], ["Si", 0.3288, 0.1738, 0.6023], ["Si", 0.4998, 0.5109, 0.6017], ["Si", 0.6722, 0.8475, 0.6023], ["Si", 0.4925, 0.0032, 0.6031], ["Si", 0.667, 0.3381, 0.6039], ["Si", 0.833, 0.6724, 0.6025], ["Si", 0.8401, 0.1776, 0.601], ["C", 0.1676, 0.6696, 0.5875], ["C", 0.3283, 0.0042, 0.5889], ["C", 0.1645, 0.1724, 0.5882], ["C", 0.334, 0.5035, 0.5873], ["C", 0.4996, 0.8384, 0.5895], ["C", 0.5009, 0.3405, 0.59], ["C", 0.6674, 0.6756, 0.5891], ["C", 0.8357, 0.0082, 0.5874], ["C", 0.6652, 0.17, 0.59], ["C", 0.8301, 0.5038, 0.5881], ["C", 0.9988, 0.8354, 0.5878], ["C", 0.0028, 0.3408, 0.5867], ["Si", 0.167, 0.6672, 0.5462], ["Si", 0.3321, 0.0007, 0.5471], ["Si", 0.166, 0.1675, 0.5468], ["Si", 0.3333, 0.5001, 0.5462], ["Si", 0.5003, 0.8345, 0.5471], ["Si", 0.5003, 0.3347, 0.5473], ["Si", 0.667, 0.6685, 0.547], ["Si", 0.8338, 0.0013, 0.5465], ["Si", 0.6661, 0.1671, 0.5474], ["Si", 0.8322, 0.5004, 0.5466], ["Si", 0.9998, 0.8337, 0.5467], ["Si", 0.0007, 0.334, 0.5459], ["C", 0.1667, 0.5, 0.533], ["C", 0.3333, 0.8333, 0.533], ["C", 0.1667, 1.0, 0.533], ["C", 0.3333, 0.3333, 0.533], ["C", 0.5, 0.6667, 0.533], ["C", 0.5, 0.1667, 0.533], ["C", 0.6667, 0.5, 0.533], ["C", 0.8333, 0.8333, 0.533], ["C", 0.6667, 1.0, 0.533], ["C", 0.8333, 0.3333, 0.533], ["C", 0.0, 0.6667, 0.533], ["C", 0.0, 0.1667, 0.533], ["Si", 0.1667, 0.5, 0.4914], ["Si", 0.3333, 0.8333, 0.4914], ["Si", 0.1667, 1.0, 0.4914], ["Si", 0.3333, 0.3333, 0.4914], ["Si", 0.5, 0.6667, 0.4914], ["Si", 0.5, 0.1667, 0.4914], ["Si", 0.6667, 0.5, 0.4914], ["Si", 0.8333, 0.8333, 0.4914], ["Si", 0.6667, 1.0, 0.4914], ["Si", 0.8333, 0.3333, 0.4914], ["Si", 0.0, 0.6667, 0.4914], ["Si", 0.0, 0.1667, 0.4914], ["C", 0.1667, 0.6667, 0.4776], ["C", 0.3333, 0.0, 0.4776], ["C", 0.1667, 0.1667, 0.4776], ["C", 0.3333, 0.5, 0.4776], ["C", 0.5, 0.8333, 0.4776], ["C", 0.5, 0.3333, 0.4776], ["C", 0.6667, 0.6667, 0.4776], ["C", 0.8333, 0.0, 0.4776], ["C", 0.6667, 0.1667, 0.4776], ["C", 0.8333, 0.5, 0.4776], ["C", 0.0, 0.8333, 0.4776], ["C", 0.0, 0.3333, 0.4776], ["Si", 0.1667, 0.6667, 0.4361], ["Si", 0.3333, 0.0, 0.4361], ["Si", 0.1667, 0.1667, 0.4361], ["Si", 0.3333, 0.5, 0.4361], ["Si", 0.5, 0.8333, 0.4361], ["Si", 0.5, 0.3333, 0.4361], ["Si", 0.6667, 0.6667, 0.4361], ["Si", 0.8333, 0.0, 0.4361], ["Si", 0.6667, 0.1667, 0.4361], ["Si", 0.8333, 0.5, 0.4361], ["Si", 0.0, 0.8333, 0.4361], ["Si", 0.0, 0.3333, 0.4361], ["C", 1.0, 0.5, 0.4224], ["C", 0.1667, 0.8333, 0.4224], ["C", 0.0, 0.0, 0.4224], ["C", 0.1667, 0.3333, 0.4224], ["C", 0.3333, 0.6667, 0.4224], ["C", 0.3333, 0.1667, 0.4224], ["C", 0.5, 0.5, 0.4224], ["C", 0.6667, 0.8333, 0.4224], ["C", 0.5, 1.0, 0.4224], ["C", 0.6667, 0.3333, 0.4224], ["C", 0.8333, 0.6667, 0.4224], ["C", 0.8333, 0.1667, 0.4224], ["Si", 1.0, 0.5, 0.3808], ["Si", 0.1667, 0.8333, 0.3808], ["Si", 0.0, 0.0, 0.3808], ["Si", 0.1667, 0.3333, 0.3808], ["Si", 0.3333, 0.6667, 0.3808], ["Si", 0.3333, 0.1667, 0.3808], ["Si", 0.5, 0.5, 0.3808], ["Si", 0.6667, 0.8333, 0.3808], ["Si", 0.5, 1.0, 0.3808], ["Si", 0.6667, 0.3333, 0.3808], ["Si", 0.8333, 0.6667, 0.3808], ["Si", 0.8333, 0.1667, 0.3808], ["C", 0.1667, 0.6667, 0.3669], ["C", 0.3333, 0.0, 0.3669], ["C", 0.1667, 0.1667, 0.3669], ["C", 0.3333, 0.5, 0.3669], ["C", 0.5, 0.8333, 0.3669], ["C", 0.5, 0.3333, 0.3669], ["C", 0.6667, 0.6667, 0.3669], ["C", 0.8333, 0.0, 0.3669], ["C", 0.6667, 0.1667, 0.3669], ["C", 0.8333, 0.5, 0.3669], ["C", 0.0, 0.8333, 0.3669], ["C", 0.0, 0.3333, 0.3669], ["H", 0.1667, 0.6667, 0.3434], ["H", 0.3333, 0.0, 0.3434], ["H", 0.1667, 0.1667, 0.3434], ["H", 0.3333, 0.5, 0.3434], ["H", 0.5, 0.8333, 0.3434], ["H", 0.5, 0.3333, 0.3434], ["H", 0.6667, 0.6667, 0.3434], ["H", 0.8333, 0.0, 0.3434], ["H", 0.6667, 0.1667, 0.3434], ["H", 0.8333, 0.5, 0.3434], ["H", 0.0, 0.8333, 0.3434], ["H", 0.0, 0.3333, 0.3434], ["Si", 0.9981, 0.496, 0.9998], ["Si", 0.1705, 0.8339, 0.9994], ["Si", 0.0014, 0.9977, 0.0016], ["Si", 0.1673, 0.335, 0.0006], ["Si", 0.3342, 0.6683, 0.9987], ["Si", 0.34, 0.1694, 0.9991], ["Si", 0.5031, 0.5021, 0.0002], ["Si", 0.6686, 0.8342, 0.001], ["Si", 0.504, 0.0054, 0.9947], ["Si", 0.6686, 0.3373, 0.9991], ["Si", 0.8339, 0.6674, 0.0001], ["Si", 0.8365, 0.1635, 0.0001], ["C", 0.1661, 0.6648, 0.0129], ["C", 0.3377, 0.0011, 0.0126], ["C", 0.1697, 0.1677, 0.0123], ["C", 0.3338, 0.5012, 0.0132], ["C", 0.5007, 0.8371, 0.0118], ["C", 0.5017, 0.3342, 0.0146], ["C", 0.6683, 0.6689, 0.0149], ["C", 0.836, 0.9996, 0.0151], ["C", 0.6691, 0.1675, 0.0115], ["C", 0.8352, 0.5002, 0.0138], ["C", 0.0036, 0.8334, 0.0139], ["C", 0.0005, 0.3318, 0.0144], ["Si", 0.1664, 0.6662, 0.0549], ["Si", 0.3351, 0.0004, 0.0544], ["Si", 0.1677, 0.1671, 0.055], ["Si", 0.3335, 0.5005, 0.055], ["Si", 0.4997, 0.8347, 0.0543], ["Si", 0.5005, 0.3333, 0.0553], ["Si", 0.6669, 0.667, 0.0556], ["Si", 0.8336, 0.9999, 0.0559], ["Si", 0.6663, 0.1664, 0.0542], ["Si", 0.8333, 0.4996, 0.0551], ["Si", 0.0005, 0.833, 0.0554], ["Si", 0.9997, 0.3331, 0.0556], ["C", 0.1667, 0.5, 0.069], ["C", 0.3333, 0.8333, 0.069], ["C", 0.1667, 1.0, 0.069], ["C", 0.3333, 0.3333, 0.069], ["C", 0.5, 0.6667, 0.069], ["C", 0.5, 0.1667, 0.069], ["C", 0.6667, 0.5, 0.069], ["C", 0.8333, 0.8333, 0.069], ["C", 0.6667, 1.0, 0.069], ["C", 0.8333, 0.3333, 0.069], ["C", 0.0, 0.6667, 0.069], ["C", 0.0, 0.1667, 0.069], ["Si", 0.1667, 0.5, 0.1106], ["Si", 0.3333, 0.8333, 0.1106], ["Si", 0.1667, 1.0, 0.1106], ["Si", 0.3333, 0.3333, 0.1106], ["Si", 0.5, 0.6667, 0.1106], ["Si", 0.5, 0.1667, 0.1106], ["Si", 0.6667, 0.5, 0.1106], ["Si", 0.8333, 0.8333, 0.1106], ["Si", 0.6667, 1.0, 0.1106], ["Si", 0.8333, 0.3333, 0.1106], ["Si", 0.0, 0.6667, 0.1106], ["Si", 0.0, 0.1667, 0.1106], ["C", 0.1667, 0.6667, 0.1245], ["C", 0.3333, 0.0, 0.1245], ["C", 0.1667, 0.1667, 0.1245], ["C", 0.3333, 0.5, 0.1245], ["C", 0.5, 0.8333, 0.1245], ["C", 0.5, 0.3333, 0.1245], ["C", 0.6667, 0.6667, 0.1245], ["C", 0.8333, 0.0, 0.1245], ["C", 0.6667, 0.1667, 0.1245], ["C", 0.8333, 0.5, 0.1245], ["C", 0.0, 0.8333, 0.1245], ["C", 0.0, 0.3333, 0.1245], ["Si", 0.1667, 0.6667, 0.166], ["Si", 0.3333, 0.0, 0.166], ["Si", 0.1667, 0.1667, 0.166], ["Si", 0.3333, 0.5, 0.166], ["Si", 0.5, 0.8333, 0.166], ["Si", 0.5, 0.3333, 0.166], ["Si", 0.6667, 0.6667, 0.166], ["Si", 0.8333, 0.0, 0.166], ["Si", 0.6667, 0.1667, 0.166], ["Si", 0.8333, 0.5, 0.166], ["Si", 0.0, 0.8333, 0.166], ["Si", 0.0, 0.3333, 0.166], ["C", 1.0, 0.5, 0.1797], ["C", 0.1667, 0.8333, 0.1797], ["C", 0.0, 0.0, 0.1797], ["C", 0.1667, 0.3333, 0.1797], ["C", 0.3333, 0.6667, 0.1797], ["C", 0.3333, 0.1667, 0.1797], ["C", 0.5, 0.5, 0.1797], ["C", 0.6667, 0.8333, 0.1797], ["C", 0.5, 1.0, 0.1797], ["C", 0.6667, 0.3333, 0.1797], ["C", 0.8333, 0.6667, 0.1797], ["C", 0.8333, 0.1667, 0.1797], ["Si", 1.0, 0.5, 0.2213], ["Si", 0.1667, 0.8333, 0.2213], ["Si", 0.0, 0.0, 0.2213], ["Si", 0.1667, 0.3333, 0.2213], ["Si", 0.3333, 0.6667, 0.2213], ["Si", 0.3333, 0.1667, 0.2213], ["Si", 0.5, 0.5, 0.2213], ["Si", 0.6667, 0.8333, 0.2213], ["Si", 0.5, 1.0, 0.2213], ["Si", 0.6667, 0.3333, 0.2213], ["Si", 0.8333, 0.6667, 0.2213], ["Si", 0.8333, 0.1667, 0.2213], ["C", 0.1667, 0.6667, 0.2351], ["C", 0.3333, 0.0, 0.2351], ["C", 0.1667, 0.1667, 0.2351], ["C", 0.3333, 0.5, 0.2351], ["C", 0.5, 0.8333, 0.2351], ["C", 0.5, 0.3333, 0.2351], ["C", 0.6667, 0.6667, 0.2351], ["C", 0.8333, 0.0, 0.2351], ["C", 0.6667, 0.1667, 0.2351], ["C", 0.8333, 0.5, 0.2351], ["C", 0.0, 0.8333, 0.2351], ["C", 0.0, 0.3333, 0.2351], ["H", 0.1667, 0.6667, 0.2586], ["H", 0.3333, 0.0, 0.2586], ["H", 0.1667, 0.1667, 0.2586], ["H", 0.3333, 0.5, 0.2586], ["H", 0.5, 0.8333, 0.2586], ["H", 0.5, 0.3333, 0.2586], ["H", 0.6667, 0.6667, 0.2586], ["H", 0.8333, 0.0, 0.2586], ["H", 0.6667, 0.1667, 0.2586], ["H", 0.8333, 0.5, 0.2586], ["H", 0.0, 0.8333, 0.2586], ["H", 0.0, 0.3333, 0.2586], ["N", 0.2666, 0.2317, 0.8433], ["N", 0.1007, 0.2763, 0.7327], ["Mg", 0.5009, 0.4735, 0.7181], ["O", 0.6466, 0.9412, 0.8321], ["Mg", 0.8012, 0.7553, 0.8953], ["Mg", 0.0003, 0.4878, 0.8916], ["Si", 0.5049, 0.1906, 0.946], ["N", 0.8643, 0.1553, 0.9617], ["N", 0.2495, 0.9719, 0.7638], ["N", 0.8786, 0.1928, 0.6385], ["Mg", 0.1675, 0.4919, 0.7232], ["Mg", 0.0727, 0.8953, 0.6652], ["N", 0.4639, 0.1736, 0.6812], ["Mg", 0.3705, 0.1653, 0.8745], ["Si", 0.6381, 0.3129, 0.6765], ["O", 0.3773, 0.6252, 0.8575], ["Mg", 0.3494, 0.4295, 0.8659], ["Si", 0.6672, 0.5175, 0.9517], ["N", 0.684, 0.4773, 0.6906], ["Mg", 0.9133, 0.1418, 0.8932], ["O", 0.4628, 0.8281, 0.7348], ["Si", 0.1091, 0.0005, 0.7745], ["Si", 0.4989, 0.7776, 0.7023], ["N", 0.1355, 0.6444, 0.7461], ["Si", 0.6203, 0.5428, 0.8375], ["Si", 0.5731, 0.0028, 0.7467], ["O", 0.3657, 0.2579, 0.7386], ["N", 0.5099, 0.2355, 0.91], ["O", 0.6734, 0.5431, 0.915], ["Mg", 0.6207, 0.9824, 0.9188], ["Mg", 0.2975, 0.7917, 0.7749], ["O", 0.9845, 0.982, 0.9646], ["Si", 0.7502, 0.1027, 0.8471], ["O", 0.1761, 0.0833, 0.6876], ["O", 0.7003, 0.881, 0.6386], ["O", 0.1696, 0.8313, 0.9635], ["O", 0.5498, 0.9621, 0.7817], ["Si", 0.3493, 0.2876, 0.8102], ["Mg", 0.3139, 0.8153, 0.9396], ["O", 0.3314, 0.6678, 0.9627], ["Si", 0.439, 0.0011, 0.6739], ["N", 0.1744, 0.3739, 0.6404], ["Mg", 0.2052, 0.6919, 0.6645], ["O", 0.6739, 0.3436, 0.6401], ["Mg", 0.888, 0.5679, 0.6668], ["O", 0.3452, 0.624, 0.6884], ["O", 0.4798, 0.7986, 0.9011], ["O", 0.0082, 0.9575, 0.7457], ["N", 0.1988, 0.2034, 0.7849], ["O", 0.8236, 0.6642, 0.6382], ["O", 0.7949, 0.4221, 0.8861], ["O", 0.6906, 0.8645, 0.9652], ["O", 0.9778, 0.7332, 0.6957], ["O", 0.0656, 0.7421, 0.8501], ["O", 0.9979, 0.7861, 0.9024], ["Si", 0.5096, 0.5778, 0.7764], ["Si", 0.9971, 0.5382, 0.7685], ["Mg", 0.0302, 0.0862, 0.7133], ["O", 0.328, 0.6518, 0.6373], ["Si", 0.7282, 0.0895, 0.6981], ["O", 0.3174, 0.1898, 0.6376], ["Si", 0.8599, 0.0268, 0.6497], ["O", 0.6292, 0.5587, 0.7554], ["Mg", 0.9193, 0.1958, 0.7593], ["O", 0.8375, 0.4918, 0.7552], ["O", 0.0056, 0.6264, 0.8001], ["O", 0.1425, 0.8018, 0.6372], ["N", 0.8242, 0.9523, 0.9138], ["O", 0.2835, 0.8771, 0.687], ["Mg", 0.1465, 0.8239, 0.7244], ["N", 0.7414, 0.0808, 0.7343], ["O", 0.7538, 0.2305, 0.8277], ["Si", 0.1155, 0.6484, 0.8282], ["O", 0.7083, 0.0926, 0.8809], ["N", 0.7183, 0.7122, 0.8516], ["O", 0.9289, 0.1539, 0.8478], ["O", 0.7394, 0.2401, 0.686], ["Mg", 0.6699, 0.6433, 0.6654], ["Si", 0.9979, 0.3232, 0.9496], ["Si", 0.3915, 0.1405, 0.7588], ["N", 0.5552, 0.4028, 0.8625], ["Si", 0.3365, 0.5053, 0.6577], ["O", 0.1557, 0.3449, 0.9632], ["N", 0.5034, 0.0258, 0.955], ["O", 0.3554, 0.1715, 0.963], ["Si", 0.0155, 0.3635, 0.6528], ["N", 0.1899, 0.6851, 0.898], ["O", 0.9856, 0.3846, 0.78], ["Mg", 0.3464, 0.5056, 0.9453], ["O", 0.4892, 0.5379, 0.6387], ["N", 0.5136, 0.5098, 0.9634], ["O", 0.0445, 0.4912, 0.8455], ["Si", 0.2453, 0.3145, 0.7529], ["O", 0.3581, 0.3804, 0.6813], ["N", 0.562, 0.9501, 0.6862], ["Mg", 0.6667, 0.4264, 0.7798], ["N", 0.6537, 0.3468, 0.9612], ["Mg", 0.9043, 0.7374, 0.8241], ["Si", 0.6672, 0.9207, 0.7962], ["Si", 0.6332, 0.3959, 0.8954], ["O", 0.9871, 0.4894, 0.6355], ["O", 0.4634, 0.9965, 0.6383], ["O", 0.5986, 0.7507, 0.7871], ["Si", 0.8429, 0.9865, 0.9495], ["O", 0.304, 0.4993, 0.9043], ["O", 0.7436, 0.5229, 0.8178], ["O", 0.0256, 0.9267, 0.8052], ["O", 0.0522, 0.4545, 0.6833], ["Mg", 0.7443, 0.385, 0.8455], ["N", 0.9879, 0.992, 0.6392], ["O", 0.832, 0.0421, 0.7906], ["Si", 0.3234, 0.2085, 0.6733], ["O", 0.4641, 0.2392, 0.7901], ["N", 0.8249, 0.6587, 0.9632], ["O", 0.2657, 0.9657, 0.8818], ["Mg", 0.0613, 0.1002, 0.8268], ["O", 0.6051, 0.71, 0.7002], ["O", 0.9893, 0.4608, 0.9635], ["N", 0.4776, 0.479, 0.8095], ["O", 0.8556, 0.0514, 0.6857], ["O", 0.2724, 0.7295, 0.815], ["N", 0.3603, 0.4992, 0.7542], ["Mg", 0.8107, 0.6075, 0.7252], ["Si", 0.1385, 0.8047, 0.884], ["Mg", 0.9664, 0.3259, 0.82], ["O", 0.5156, 0.1188, 0.7426], ["Mg", 0.5746, 0.7831, 0.8607], ["O", 0.9969, 0.3259, 0.9142], ["Si", 0.33, 0.6536, 0.8901], ["Mg", 0.0024, 0.8162, 0.9448]]}, "structure_after_r2scan": {"lattice_angstrom": [[9.228, 5.328, 0.0], [-9.228, 5.328, 0.0], [0.0, 0.0, 45.517]], "sites_fractional": [["Si", 0.9982, 0.5023, 0.5993], ["Si", 0.1614, 0.8296, 0.6021], ["Si", 0.9994, 0.9991, 0.6024], ["Si", 0.1678, 0.3382, 0.602], ["Si", 0.3324, 0.6658, 0.6015], ["Si", 0.3284, 0.1705, 0.6024], ["Si", 0.4987, 0.5077, 0.6019], ["Si", 0.6709, 0.8449, 0.6022], ["Si", 0.4921, 0.0001, 0.6032], ["Si", 0.6664, 0.3348, 0.6042], ["Si", 0.832, 0.6696, 0.6029], ["Si", 0.839, 0.1746, 0.6012], ["C", 0.1674, 0.6675, 0.5877], ["C", 0.3285, 0.0021, 0.5889], ["C", 0.1642, 0.1696, 0.5883], ["C", 0.3336, 0.5016, 0.5874], ["C", 0.4989, 0.8361, 0.5894], ["C", 0.5006, 0.3381, 0.5903], ["C", 0.6666, 0.673, 0.5894], ["C", 0.8352, 0.0059, 0.5873], ["C", 0.6644, 0.1674, 0.5901], ["C", 0.8301, 0.5014, 0.5886], ["C", 0.9982, 0.8328, 0.588], ["C", 0.0022, 0.3386, 0.5869], ["Si", 0.167, 0.6668, 0.5464], ["Si", 0.332, 0.0003, 0.5472], ["Si", 0.1658, 0.167, 0.5469], ["Si", 0.3332, 0.4998, 0.5463], ["Si", 0.5, 0.8339, 0.5472], ["Si", 0.5003, 0.3342, 0.5475], ["Si", 0.6668, 0.668, 0.5471], ["Si", 0.8338, 0.001, 0.5465], ["Si", 0.666, 0.1665, 0.5475], ["Si", 0.8323, 0.5, 0.5469], ["Si", 0.9996, 0.8332, 0.5469], ["Si", 0.0007, 0.3338, 0.5461], ["C", 0.1667, 0.5, 0.533], ["C", 0.3333, 0.8333, 0.533], ["C", 0.1667, 1.0, 0.533], ["C", 0.3333, 0.3333, 0.533], ["C", 0.5, 0.6667, 0.533], ["C", 0.5, 0.1667, 0.533], ["C", 0.6667, 0.5, 0.533], ["C", 0.8333, 0.8333, 0.533], ["C", 0.6667, 1.0, 0.533], ["C", 0.8333, 0.3333, 0.533], ["C", 0.0, 0.6667, 0.533], ["C", 0.0, 0.1667, 0.533], ["Si", 0.1667, 0.5, 0.4914], ["Si", 0.3333, 0.8333, 0.4914], ["Si", 0.1667, 1.0, 0.4914], ["Si", 0.3333, 0.3333, 0.4914], ["Si", 0.5, 0.6667, 0.4914], ["Si", 0.5, 0.1667, 0.4914], ["Si", 0.6667, 0.5, 0.4914], ["Si", 0.8333, 0.8333, 0.4914], ["Si", 0.6667, 1.0, 0.4914], ["Si", 0.8333, 0.3333, 0.4914], ["Si", 0.0, 0.6667, 0.4914], ["Si", 0.0, 0.1667, 0.4914], ["C", 0.1667, 0.6667, 0.4776], ["C", 0.3333, 0.0, 0.4776], ["C", 0.1667, 0.1667, 0.4776], ["C", 0.3333, 0.5, 0.4776], ["C", 0.5, 0.8333, 0.4776], ["C", 0.5, 0.3333, 0.4776], ["C", 0.6667, 0.6667, 0.4776], ["C", 0.8333, 0.0, 0.4776], ["C", 0.6667, 0.1667, 0.4776], ["C", 0.8333, 0.5, 0.4776], ["C", 0.0, 0.8333, 0.4776], ["C", 0.0, 0.3333, 0.4776], ["Si", 0.1667, 0.6667, 0.4361], ["Si", 0.3333, 0.0, 0.4361], ["Si", 0.1667, 0.1667, 0.4361], ["Si", 0.3333, 0.5, 0.4361], ["Si", 0.5, 0.8333, 0.4361], ["Si", 0.5, 0.3333, 0.4361], ["Si", 0.6667, 0.6667, 0.4361], ["Si", 0.8333, 0.0, 0.4361], ["Si", 0.6667, 0.1667, 0.4361], ["Si", 0.8333, 0.5, 0.4361], ["Si", 0.0, 0.8333, 0.4361], ["Si", 0.0, 0.3333, 0.4361], ["C", 1.0, 0.5, 0.4224], ["C", 0.1667, 0.8333, 0.4224], ["C", 0.0, 0.0, 0.4224], ["C", 0.1667, 0.3333, 0.4224], ["C", 0.3333, 0.6667, 0.4224], ["C", 0.3333, 0.1667, 0.4224], ["C", 0.5, 0.5, 0.4224], ["C", 0.6667, 0.8333, 0.4224], ["C", 0.5, 1.0, 0.4224], ["C", 0.6667, 0.3333, 0.4224], ["C", 0.8333, 0.6667, 0.4224], ["C", 0.8333, 0.1667, 0.4224], ["Si", 1.0, 0.5, 0.3808], ["Si", 0.1667, 0.8333, 0.3808], ["Si", 0.0, 0.0, 0.3808], ["Si", 0.1667, 0.3333, 0.3808], ["Si", 0.3333, 0.6667, 0.3808], ["Si", 0.3333, 0.1667, 0.3808], ["Si", 0.5, 0.5, 0.3808], ["Si", 0.6667, 0.8333, 0.3808], ["Si", 0.5, 1.0, 0.3808], ["Si", 0.6667, 0.3333, 0.3808], ["Si", 0.8333, 0.6667, 0.3808], ["Si", 0.8333, 0.1667, 0.3808], ["C", 0.1667, 0.6667, 0.3669], ["C", 0.3333, 0.0, 0.3669], ["C", 0.1667, 0.1667, 0.3669], ["C", 0.3333, 0.5, 0.3669], ["C", 0.5, 0.8333, 0.3669], ["C", 0.5, 0.3333, 0.3669], ["C", 0.6667, 0.6667, 0.3669], ["C", 0.8333, 0.0, 0.3669], ["C", 0.6667, 0.1667, 0.3669], ["C", 0.8333, 0.5, 0.3669], ["C", 0.0, 0.8333, 0.3669], ["C", 0.0, 0.3333, 0.3669], ["H", 0.1667, 0.6667, 0.3434], ["H", 0.3333, 0.0, 0.3434], ["H", 0.1667, 0.1667, 0.3434], ["H", 0.3333, 0.5, 0.3434], ["H", 0.5, 0.8333, 0.3434], ["H", 0.5, 0.3333, 0.3434], ["H", 0.6667, 0.6667, 0.3434], ["H", 0.8333, 0.0, 0.3434], ["H", 0.6667, 0.1667, 0.3434], ["H", 0.8333, 0.5, 0.3434], ["H", 0.0, 0.8333, 0.3434], ["H", 0.0, 0.3333, 0.3434], ["Si", 0.997, 0.4922, 0.9998], ["Si", 0.168, 0.8306, 0.9995], ["Si", 0.0002, 0.9944, 0.002], ["Si", 0.1664, 0.3315, 0.0012], ["Si", 0.3331, 0.6653, 0.9989], ["Si", 0.3386, 0.1656, 0.9994], ["Si", 0.5023, 0.4988, 0.0005], ["Si", 0.6672, 0.8309, 0.0014], ["Si", 0.5016, 0.0002, 0.9952], ["Si", 0.6669, 0.333, 0.9993], ["Si", 0.832, 0.663, 0.0], ["Si", 0.8349, 0.1595, 0.0006], ["C", 0.1649, 0.6619, 0.0128], ["C", 0.3356, 0.9974, 0.0128], ["C", 0.1687, 0.1646, 0.0125], ["C", 0.333, 0.4984, 0.0133], ["C", 0.4996, 0.8335, 0.0121], ["C", 0.5005, 0.3309, 0.0148], ["C", 0.6674, 0.6661, 0.0149], ["C", 0.8347, 0.9964, 0.0154], ["C", 0.6677, 0.1639, 0.0117], ["C", 0.8343, 0.4967, 0.0138], ["C", 0.0017, 0.8298, 0.014], ["C", 0.9995, 0.3287, 0.0146], ["Si", 0.166, 0.6656, 0.0548], ["Si", 0.3346, 0.9996, 0.0545], ["Si", 0.1676, 0.1665, 0.0551], ["Si", 0.3334, 0.5, 0.0551], ["Si", 0.4994, 0.8339, 0.0545], ["Si", 0.5002, 0.3328, 0.0553], ["Si", 0.6668, 0.6666, 0.0556], ["Si", 0.8334, 0.9993, 0.056], ["Si", 0.666, 0.1658, 0.0543], ["Si", 0.8333, 0.4991, 0.0551], ["Si", 0.0, 0.8322, 0.0553], ["Si", 0.9995, 0.3326, 0.0557], ["C", 0.1667, 0.5, 0.069], ["C", 0.3333, 0.8333, 0.069], ["C", 0.1667, 1.0, 0.069], ["C", 0.3333, 0.3333, 0.069], ["C", 0.5, 0.6667, 0.069], ["C", 0.5, 0.1667, 0.069], ["C", 0.6667, 0.5, 0.069], ["C", 0.8333, 0.8333, 0.069], ["C", 0.6667, 1.0, 0.069], ["C", 0.8333, 0.3333, 0.069], ["C", 0.0, 0.6667, 0.069], ["C", 0.0, 0.1667, 0.069], ["Si", 0.1667, 0.5, 0.1106], ["Si", 0.3333, 0.8333, 0.1106], ["Si", 0.1667, 1.0, 0.1106], ["Si", 0.3333, 0.3333, 0.1106], ["Si", 0.5, 0.6667, 0.1106], ["Si", 0.5, 0.1667, 0.1106], ["Si", 0.6667, 0.5, 0.1106], ["Si", 0.8333, 0.8333, 0.1106], ["Si", 0.6667, 1.0, 0.1106], ["Si", 0.8333, 0.3333, 0.1106], ["Si", 0.0, 0.6667, 0.1106], ["Si", 0.0, 0.1667, 0.1106], ["C", 0.1667, 0.6667, 0.1245], ["C", 0.3333, 0.0, 0.1245], ["C", 0.1667, 0.1667, 0.1245], ["C", 0.3333, 0.5, 0.1245], ["C", 0.5, 0.8333, 0.1245], ["C", 0.5, 0.3333, 0.1245], ["C", 0.6667, 0.6667, 0.1245], ["C", 0.8333, 0.0, 0.1245], ["C", 0.6667, 0.1667, 0.1245], ["C", 0.8333, 0.5, 0.1245], ["C", 0.0, 0.8333, 0.1245], ["C", 0.0, 0.3333, 0.1245], ["Si", 0.1667, 0.6667, 0.166], ["Si", 0.3333, 0.0, 0.166], ["Si", 0.1667, 0.1667, 0.166], ["Si", 0.3333, 0.5, 0.166], ["Si", 0.5, 0.8333, 0.166], ["Si", 0.5, 0.3333, 0.166], ["Si", 0.6667, 0.6667, 0.166], ["Si", 0.8333, 0.0, 0.166], ["Si", 0.6667, 0.1667, 0.166], ["Si", 0.8333, 0.5, 0.166], ["Si", 0.0, 0.8333, 0.166], ["Si", 0.0, 0.3333, 0.166], ["C", 1.0, 0.5, 0.1797], ["C", 0.1667, 0.8333, 0.1797], ["C", 0.0, 0.0, 0.1797], ["C", 0.1667, 0.3333, 0.1797], ["C", 0.3333, 0.6667, 0.1797], ["C", 0.3333, 0.1667, 0.1797], ["C", 0.5, 0.5, 0.1797], ["C", 0.6667, 0.8333, 0.1797], ["C", 0.5, 1.0, 0.1797], ["C", 0.6667, 0.3333, 0.1797], ["C", 0.8333, 0.6667, 0.1797], ["C", 0.8333, 0.1667, 0.1797], ["Si", 1.0, 0.5, 0.2213], ["Si", 0.1667, 0.8333, 0.2213], ["Si", 0.0, 0.0, 0.2213], ["Si", 0.1667, 0.3333, 0.2213], ["Si", 0.3333, 0.6667, 0.2213], ["Si", 0.3333, 0.1667, 0.2213], ["Si", 0.5, 0.5, 0.2213], ["Si", 0.6667, 0.8333, 0.2213], ["Si", 0.5, 1.0, 0.2213], ["Si", 0.6667, 0.3333, 0.2213], ["Si", 0.8333, 0.6667, 0.2213], ["Si", 0.8333, 0.1667, 0.2213], ["C", 0.1667, 0.6667, 0.2351], ["C", 0.3333, 0.0, 0.2351], ["C", 0.1667, 0.1667, 0.2351], ["C", 0.3333, 0.5, 0.2351], ["C", 0.5, 0.8333, 0.2351], ["C", 0.5, 0.3333, 0.2351], ["C", 0.6667, 0.6667, 0.2351], ["C", 0.8333, 0.0, 0.2351], ["C", 0.6667, 0.1667, 0.2351], ["C", 0.8333, 0.5, 0.2351], ["C", 0.0, 0.8333, 0.2351], ["C", 0.0, 0.3333, 0.2351], ["H", 0.1667, 0.6667, 0.2586], ["H", 0.3333, 0.0, 0.2586], ["H", 0.1667, 0.1667, 0.2586], ["H", 0.3333, 0.5, 0.2586], ["H", 0.5, 0.8333, 0.2586], ["H", 0.5, 0.3333, 0.2586], ["H", 0.6667, 0.6667, 0.2586], ["H", 0.8333, 0.0, 0.2586], ["H", 0.6667, 0.1667, 0.2586], ["H", 0.8333, 0.5, 0.2586], ["H", 0.0, 0.8333, 0.2586], ["H", 0.0, 0.3333, 0.2586], ["N", 0.2664, 0.2141, 0.8436], ["N", 0.0982, 0.263, 0.7333], ["Mg", 0.4984, 0.4599, 0.719], ["O", 0.6441, 0.9278, 0.8323], ["Mg", 0.7937, 0.7403, 0.8955], ["Mg", 0.9944, 0.478, 0.8955], ["Si", 0.5026, 0.1814, 0.9463], ["N", 0.8641, 0.1496, 0.9623], ["N", 0.2453, 0.9562, 0.7646], ["N", 0.8778, 0.1879, 0.6388], ["Mg", 0.1657, 0.4784, 0.7236], ["Mg", 0.0629, 0.883, 0.6649], ["N", 0.46, 0.1617, 0.6815], ["Mg", 0.3744, 0.1486, 0.8739], ["Si", 0.6338, 0.3006, 0.6768], ["O", 0.3663, 0.6003, 0.8572], ["Mg", 0.3505, 0.4106, 0.8676], ["Si", 0.6642, 0.509, 0.9515], ["N", 0.6793, 0.464, 0.6913], ["Mg", 0.9102, 0.1303, 0.8937], ["O", 0.4598, 0.8126, 0.7348], ["Si", 0.1054, 0.9861, 0.7745], ["Si", 0.4959, 0.7652, 0.7021], ["N", 0.1323, 0.6302, 0.7461], ["Si", 0.6177, 0.5248, 0.8378], ["Si", 0.5695, 0.987, 0.7468], ["O", 0.3617, 0.2415, 0.7389], ["N", 0.5066, 0.2225, 0.9103], ["O", 0.6682, 0.5298, 0.9148], ["Mg", 0.6152, 0.9644, 0.9187], ["Mg", 0.2912, 0.7763, 0.7755], ["O", 0.9826, 0.976, 0.9651], ["Si", 0.7469, 0.0889, 0.8475], ["O", 0.1727, 0.0713, 0.6875], ["O", 0.6971, 0.8794, 0.6384], ["O", 0.1648, 0.8265, 0.9636], ["O", 0.5467, 0.9457, 0.7818], ["Si", 0.3485, 0.2715, 0.8105], ["Mg", 0.3086, 0.8098, 0.9401], ["O", 0.3306, 0.6646, 0.9629], ["Si", 0.4369, 0.9895, 0.674], ["N", 0.1738, 0.3686, 0.6405], ["Mg", 0.1963, 0.6817, 0.664], ["O", 0.6768, 0.3398, 0.6406], ["Mg", 0.8796, 0.5527, 0.6661], ["O", 0.3433, 0.6106, 0.6884], ["O", 0.4787, 0.7828, 0.8992], ["O", 0.0056, 0.9432, 0.7456], ["N", 0.196, 0.1882, 0.7853], ["O", 0.8215, 0.6591, 0.6388], ["O", 0.7928, 0.4094, 0.8875], ["O", 0.6887, 0.861, 0.9656], ["O", 0.9767, 0.7176, 0.6951], ["O", 0.063, 0.7332, 0.8499], ["O", 0.9921, 0.7682, 0.9023], ["Si", 0.5093, 0.5631, 0.7768], ["Si", 0.9943, 0.5241, 0.7685], ["Mg", 0.0275, 0.0743, 0.7134], ["O", 0.3265, 0.6472, 0.6377], ["Si", 0.7246, 0.0776, 0.6985], ["O", 0.3163, 0.1834, 0.6376], ["Si", 0.8565, 0.021, 0.6497], ["O", 0.63, 0.5452, 0.756], ["Mg", 0.9168, 0.1844, 0.7594], ["O", 0.8332, 0.4721, 0.7554], ["O", 0.0028, 0.6189, 0.7993], ["O", 0.1432, 0.8004, 0.6372], ["N", 0.8247, 0.9417, 0.9145], ["O", 0.283, 0.8638, 0.6874], ["Mg", 0.1459, 0.8103, 0.7243], ["N", 0.738, 0.0673, 0.7346], ["O", 0.7523, 0.2179, 0.8284], ["Si", 0.1068, 0.6354, 0.8279], ["O", 0.7059, 0.0795, 0.8813], ["N", 0.7144, 0.6961, 0.8516], ["O", 0.9264, 0.138, 0.8483], ["O", 0.7344, 0.2278, 0.6865], ["Mg", 0.6644, 0.627, 0.6661], ["Si", 0.9973, 0.3154, 0.9502], ["Si", 0.3871, 0.1239, 0.7591], ["N", 0.5507, 0.389, 0.863], ["Si", 0.3343, 0.4973, 0.6581], ["O", 0.1554, 0.3401, 0.9637], ["N", 0.5006, 0.017, 0.9555], ["O", 0.3548, 0.1653, 0.9634], ["Si", 0.0149, 0.3554, 0.6531], ["N", 0.1867, 0.6706, 0.8977], ["O", 0.9844, 0.3728, 0.7809], ["Mg", 0.3453, 0.5012, 0.9461], ["O", 0.487, 0.5315, 0.6391], ["N", 0.513, 0.5047, 0.9636], ["O", 0.02, 0.4756, 0.8449], ["Si", 0.2429, 0.2996, 0.7533], ["O", 0.3561, 0.3693, 0.6814], ["N", 0.5592, 0.9382, 0.6865], ["Mg", 0.6639, 0.4096, 0.7807], ["N", 0.6506, 0.3396, 0.9614], ["Mg", 0.8967, 0.7252, 0.8236], ["Si", 0.6662, 0.9074, 0.7964], ["Si", 0.6296, 0.3816, 0.8953], ["O", 0.9912, 0.4875, 0.6363], ["O", 0.4642, 0.9906, 0.6385], ["O", 0.5988, 0.7363, 0.7879], ["Si", 0.842, 0.981, 0.95], ["O", 0.3026, 0.4865, 0.9052], ["O", 0.7436, 0.5088, 0.8183], ["O", 0.0208, 0.913, 0.8051], ["O", 0.0484, 0.4399, 0.6841], ["Mg", 0.7833, 0.3941, 0.8459], ["N", 0.9842, 0.986, 0.6393], ["O", 0.8302, 0.0307, 0.7908], ["Si", 0.3204, 0.1975, 0.6733], ["O", 0.4605, 0.2213, 0.7903], ["N", 0.8217, 0.6508, 0.9631], ["O", 0.2629, 0.9509, 0.8839], ["Mg", 0.0619, 0.0856, 0.8274], ["O", 0.6023, 0.698, 0.7002], ["O", 0.9876, 0.4538, 0.9635], ["N", 0.4773, 0.4624, 0.8096], ["O", 0.8533, 0.0422, 0.6858], ["O", 0.2657, 0.7107, 0.8157], ["N", 0.3602, 0.4837, 0.7547], ["Mg", 0.8112, 0.5902, 0.7255], ["Si", 0.1341, 0.7897, 0.8841], ["Mg", 0.9664, 0.3075, 0.8202], ["O", 0.5101, 0.1011, 0.7428], ["Mg", 0.5645, 0.7602, 0.8588], ["O", 0.9969, 0.315, 0.9147], ["Si", 0.3256, 0.6367, 0.8898], ["Mg", 0.9974, 0.8105, 0.9445]]}, "definitions": "The barrier for holes is the channel's valence edge less the insulator's, and that for electrons is the insulator's conduction edge less the channel's. By our own rule, the glass's valence edge passes over one filled level for every 20 anions, which in oxides usually puts it 0.2 to 0.7 eV under the highest, and with nitrogen can put it further. Its conduction edge passes over up to as many empty levels that are spread over fewer than ten atoms.", "run_times": ["r²SCAN and HSE06 on the channel's crystal (8 atoms): 8 s on 16 vCPUs (Intel Xeon).", "melt, quench and vibrations of the glass with PET-MAD, 6 runs (129 atoms): 1,989 to 4,084 s each on 4 vCPUs (AMD EPYC).", "r²SCAN relaxation of the glass in the DFT code, 6 runs (129 atoms): 101 to 520 s each on 16 vCPUs (AMD EPYC, Intel Xeon).", "levels of the glass in the DFT code, once with HSE06 and twice with dielectric-dependent PBE0, 6 runs (129 atoms): 189 to 385 s each on 16 vCPUs (AMD EPYC, Intel Xeon).", "melt and quench of the insulator on the channel with PET-MAD, 10 runs (298 atoms): 1,140 to 3,279 s each on 16 vCPUs (AMD EPYC).", "r²SCAN relaxation of the stack in the DFT code, 10 runs (394 atoms): 217 to 723 s each on 16 vCPUs (AMD EPYC)."]}